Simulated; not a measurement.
{"material": "Cu(001) on Pb-ended PbTiO₃(100) (tetragonal perovskite structure)", "family": "metal films on oxides and halides", "design": {"metal": "Cu(001)", "substrate": "PbTiO3(100):Pb"}, "interface": "Cu(001) on Pb-ended PbTiO₃(100) (tetragonal perovskite structure)", "metal_structure": "fcc", "model": "A clean film on a clean face, at 0 K. It is strained to a common cell with at least six of its atoms to a layer, and never to a smaller one or a multiple of that, even where the two lattices match, so it usually meets the face at many different sites. The work of adhesion is the work to part them, or twice the metal's surface energy if that is less. The contact angle follows from it by the Young–Dupré equation.", "method": "r²SCAN+rVV10 with PAW at 450 eV, in the DFT code. The learned potential PET-MAD searched for the face's reconstruction and the film's placing, and DFT relaxed the lowest that it found, with the ceramic's lower half held and the film's outer layers rigid. There is no dipole correction. Each material's crystal and surface energy, and an insulator's band edges, were calculated once beforehand, and aren't among this design's timed runs.", "check_against_measurements": {"summary": "The work of adhesion was compared with published wetting, mostly read at second hand (Harding 1970, Ogino 1973, Li 1992, Gladkikh 2015, and others). Nearly all is of liquid drops, whose works were divided by 0.78, the median ratio of the liquids' measured tensions to the calculated surface energies. On 46 pairs, changes were 0.73 J/m² off, against 0.84 for predicting none, but changes of substrate alone were no better than predicting none, and Fe, Co and Ni on silica came out about 1 J/m² too low. So the least change is supported only for a change of metal. A single contact angle, fitted to all pairs, does better, at 0.60. Pairs that reacted in the laboratory were left out, though some are allowed here, such as Ti on MgO. The angle was not scored, and the height and the barrier are unchecked. Three pairs that were found later, on Y₂O₃ and BaTiO₃, were missed by 0.4 to 0.6 J/m², and leave those figures nearly as they are. Only 16 of the listed crystals were compared, so the rest are unchecked, as are films of Sb, Bi and compounds.", "properties": {"work of adhesion": {"bar": "missed, with an error in a change of 0.73 J/m² where at most 0.45 was allowed, and 73% of signs right where 80% were needed", "least_change_taken_as_resolved": "0.8 J/m²"}}, "failed": {"a work of adhesion's change between two substrates": "an error in a change of 0.68 J/m², against a bar of 0.45 and 0.60 for predicting no change"}}, "warnings": ["This face's ending names its highest atoms, or an ionic crystal's highest cation, which needn't make up its whole outer plane.", "There is no Hubbard U, and no spin unless the metal is a magnet, so electrons that pass to the oxide's cations are poorly described.", "There is no spin–orbit coupling, which weakens the bonds of metallic bismuth, and lowers the conduction edge of a compound of lead or bismuth."], "work_of_adhesion_J_per_m2": 0.88, "work_to_part_J_per_m2": 0.88, "work_to_part_before_sides_relax_J_per_m2": 1.1, "work_to_part_by_PET_MAD_J_per_m2": 0.51, "given_back_as_sides_relax_J_per_m2": {"film": 0.13, "ceramic": 0.09}, "contact_angle_degrees": 124, "metal_surface_energy_J_per_m2": 2.02, "ceramic_surface_energy_mean_of_both_faces_J_per_m2": 1.07, "first_layer_above_highest_ceramic_atom_angstrom": 2.34, "first_layer_to_nearest_ceramic_atom": {"Cu–Ti": {"least_angstrom": 3.95, "mean_angstrom": 4.57, "film_atoms": 13, "film_atoms_near_the_least": 3, "near_means_within_angstrom": 0.35}, "Cu–O": {"least_angstrom": 2.08, "mean_angstrom": 2.89, "film_atoms": 13, "film_atoms_near_the_least": 3, "near_means_within_angstrom": 0.35}, "Cu–Pb": {"least_angstrom": 2.69, "mean_angstrom": 2.98, "film_atoms": 13, "film_atoms_near_the_least": 9, "near_means_within_angstrom": 0.35}}, "in_the_top_angstrom_of_a_cell_of_the_bare_face": "1 Pb and 1 O", "area_angstrom2": 81.7, "film_principal_strains": [0.0233, -0.0319], "angle_as_laid_between_film_shortest_in_plane_bond_and_face_shortest_repeat_degrees": 22.2, "k_mesh": [5, 2, 1], "electron_barrier_with_HSE06_edges_eV": 1.17, "ceramic_HSE06_gap_on_its_mesh_eV": 2.93, "barrier_range_over_the_middle_atoms_eV": 0.19, "barrier_definition": "The bulk's HSE06 conduction edge, lined up on the electrostatic potential at the slab's middle atoms, less the slab's r²SCAN+rVV10 Fermi level. The range is the span of those atoms' line-ups. That span is between single sites of a thin, relaxed slab, and isn't the mean's error. In 173 test designs the innermost atoms alone moved the mean by at most about 0.25 eV.", "bulk_HSE06_and_r2SCAN_edges_seconds_on_16_CPUs": 9, "crystals": ["PbTiO₃ is indexed in P4mm, with a = 3.874 Å, c = 4.215 Å, as DFT relaxed it. It started from the Crystallography Open Database's entry 2107521, which PET-MAD relaxed first."], "structure_relaxed_by_PET_MAD": {"cell_angstrom": [[3.874, 4.215, 0.0], [-11.623, 8.43, 0.0], [0.0, 0.0, 28.578]], "elements": ["Ti", "Ti", "Ti", "Ti", "Ti", "O", "O", "O", "O", "O", "O", "O", "O", "O", "O", "Pb", "Pb", "Pb", "Pb", "Pb", "O", "O", "O", "O", "O", "Ti", "Ti", "Ti", "Ti", "Ti", "O", "O", "O", "O", "O", "O", "O", "O", "O", "O", "Pb", "Pb", "Pb", "Pb", "Pb", "O", "O", "O", "O", "O", "Ti", "Ti", "Ti", "Ti", "Ti", "O", "O", "O", "O", "O", "O", "O", "O", "O", "O", "Pb", "Pb", "Pb", "Pb", "Pb", "O", "O", "O", "O", "O", "Cu", "Cu", "Cu", "Cu", "Cu", "Cu", "Cu", "Cu", "Cu", "Cu", "Cu", "Cu", "Cu", "Cu", "Cu", "Cu", "Cu", "Cu", "Cu", "Cu", "Cu", "Cu", "Cu", "Cu", "Cu", "Cu", "Cu", "Cu", "Cu", "Cu", "Cu", "Cu", "Cu", "Cu", "Cu", "Cu", "Cu", "Cu", "Cu", "Cu", "Cu", "Cu", "Cu", "Cu", "Cu", "Cu", "Cu", "Cu", "Cu", "Cu", "Cu", "Cu"], "positions_angstrom": [[-5.812, 10.372, 5.698], [-1.937, 6.157, 5.698], [-5.812, 6.157, 5.698], [-9.686, 10.372, 5.698], [-1.937, 1.942, 5.698], [-9.686, 7.908, 5.649], [-1.938, 7.908, 5.649], [-5.812, 7.908, 5.649], [1.937, 3.693, 5.649], [-1.938, 3.693, 5.649], [-7.749, 10.052, 5.5], [-3.875, 5.837, 5.5], [-7.749, 5.837, 5.5], [-0.0, 1.622, 5.5], [-0.0, 5.837, 5.5], [-7.749, 8.373, 7.38], [-3.874, 4.158, 7.38], [-3.874, 8.373, 7.38], [-7.749, 12.588, 7.38], [0.0, 4.158, 7.38], [-5.812, 10.064, 7.504], [-1.938, 5.849, 7.504], [-5.812, 5.849, 7.504], [-9.686, 10.064, 7.504], [-1.938, 1.634, 7.504], [-5.812, 10.396, 9.474], [-1.937, 6.181, 9.474], [-5.812, 6.181, 9.474], [-9.686, 10.396, 9.474], [-1.937, 1.966, 9.474], [-9.686, 7.945, 9.474], [-1.937, 7.945, 9.474], [-5.812, 7.945, 9.474], [1.937, 3.73, 9.474], [-1.937, 3.73, 9.474], [-7.749, 10.036, 9.474], [-3.874, 5.821, 9.474], [-7.749, 5.821, 9.474], [0.0, 1.606, 9.474], [0.0, 5.821, 9.474], [-7.746, 8.455, 11.349], [-3.855, 4.25, 11.356], [-3.874, 8.45, 11.338], [-0.008, 0.034, 11.342], [-0.009, 4.249, 11.348], [-5.81, 10.028, 11.399], [-1.934, 5.807, 11.404], [-5.806, 5.821, 11.398], [-9.687, 10.021, 11.387], [-1.944, 1.621, 11.407], [-5.802, 10.387, 13.388], [-1.918, 6.211, 13.412], [-5.825, 6.16, 13.383], [-9.687, 10.418, 13.361], [-1.937, 1.929, 13.414], [-9.637, 7.942, 13.381], [-1.879, 7.969, 13.331], [-5.864, 7.941, 13.426], [1.908, 3.761, 13.357], [-1.94, 3.713, 13.477], [-7.738, 10.057, 13.354], [-3.854, 5.854, 13.393], [-7.758, 5.766, 13.339], [-0.01, 1.591, 13.348], [0.006, 5.786, 13.364], [-7.782, 8.532, 15.186], [-3.89, 4.328, 15.22], [-3.892, 8.466, 15.196], [0.055, 0.063, 15.211], [-0.01, 4.226, 15.159], [-5.788, 10.035, 15.306], [-1.862, 5.94, 15.318], [-5.851, 5.681, 15.228], [-9.706, 10.014, 15.2], [-1.935, 1.473, 15.318], [-8.064, 9.203, 17.829], [-8.929, 11.487, 17.715], [-3.925, 5.664, 17.801], [-4.763, 7.933, 17.78], [-5.718, 10.192, 17.369], [-10.422, 8.244, 17.791], [0.351, 2.085, 17.746], [-0.586, 4.312, 17.801], [-1.61, 6.495, 17.319], [-6.233, 4.661, 17.705], [-7.147, 6.938, 17.715], [1.835, 5.42, 17.427], [-3.037, 3.406, 17.748], [-8.801, 7.548, 19.474], [-9.686, 9.874, 19.519], [-4.653, 3.99, 19.473], [-5.538, 6.296, 19.503], [-6.384, 8.589, 19.477], [-7.27, 10.837, 19.474], [-0.484, 0.472, 19.456], [-1.376, 2.702, 19.46], [-2.222, 5.017, 19.475], [-3.08, 7.273, 19.461], [-4.039, 9.545, 19.453], [1.083, 3.742, 19.465], [0.138, 5.976, 19.422], [-8.046, 9.216, 21.298], [-8.94, 11.486, 21.298], [-3.874, 5.65, 21.298], [-4.768, 7.919, 21.298], [-5.662, 10.189, 21.298], [-10.43, 8.244, 21.298], [0.299, 2.083, 21.298], [-0.595, 4.353, 21.298], [-1.489, 6.622, 21.298], [-6.258, 4.677, 21.298], [-7.152, 6.947, 21.298], [1.789, 5.326, 21.298], [-2.979, 3.38, 21.298], [-8.791, 7.595, 23.078], [-9.685, 9.865, 23.078], [-4.619, 4.029, 23.078], [-5.513, 6.298, 23.078], [-6.407, 8.568, 23.078], [-7.301, 10.837, 23.078], [-0.446, 0.462, 23.078], [-1.34, 2.732, 23.078], [-2.234, 5.001, 23.078], [-3.128, 7.271, 23.078], [-4.023, 9.54, 23.078], [1.044, 3.704, 23.078], [0.15, 5.974, 23.078]]}, "structure_relaxed_by_DFT": {"cell_angstrom": [[3.874, 4.215, 0.0], [-11.623, 8.43, 0.0], [0.0, 0.0, 28.578]], "elements": ["Ti", "Ti", "Ti", "Ti", "Ti", "O", "O", "O", "O", "O", "O", "O", "O", "O", "O", "Pb", "Pb", "Pb", "Pb", "Pb", "O", "O", "O", "O", "O", "Ti", "Ti", "Ti", "Ti", "Ti", "O", "O", "O", "O", "O", "O", "O", "O", "O", "O", "Pb", "Pb", "Pb", "Pb", "Pb", "O", "O", "O", "O", "O", "Ti", "Ti", "Ti", "Ti", "Ti", "O", "O", "O", "O", "O", "O", "O", "O", "O", "O", "Pb", "Pb", "Pb", "Pb", "Pb", "O", "O", "O", "O", "O", "Cu", "Cu", "Cu", "Cu", "Cu", "Cu", "Cu", "Cu", "Cu", "Cu", "Cu", "Cu", "Cu", "Cu", "Cu", "Cu", "Cu", "Cu", "Cu", "Cu", "Cu", "Cu", "Cu", "Cu", "Cu", "Cu", "Cu", "Cu", "Cu", "Cu", "Cu", "Cu", "Cu", "Cu", "Cu", "Cu", "Cu", "Cu", "Cu", "Cu", "Cu", "Cu", "Cu", "Cu", "Cu", "Cu", "Cu", "Cu", "Cu", "Cu", "Cu", "Cu"], "positions_angstrom": [[-5.812, 10.372, 5.698], [-1.937, 6.157, 5.698], [-5.812, 6.157, 5.698], [-9.686, 10.372, 5.698], [-1.937, 1.942, 5.698], [-9.686, 7.908, 5.649], [-1.938, 7.908, 5.649], [-5.812, 7.908, 5.649], [1.937, 3.693, 5.649], [-1.938, 3.693, 5.649], [-7.749, 10.052, 5.5], [-3.875, 5.837, 5.5], [-7.749, 5.837, 5.5], [-0.0, 1.622, 5.5], [-0.0, 5.837, 5.5], [-7.749, 8.373, 7.38], [-3.874, 4.158, 7.38], [-3.874, 8.373, 7.38], [-7.749, 12.588, 7.38], [0.0, 4.158, 7.38], [-5.812, 10.064, 7.504], [-1.938, 5.849, 7.504], [-5.812, 5.849, 7.504], [-9.686, 10.064, 7.504], [-1.938, 1.634, 7.504], [-5.812, 10.396, 9.474], [-1.937, 6.181, 9.474], [-5.812, 6.181, 9.474], [-9.686, 10.396, 9.474], [-1.937, 1.966, 9.474], [-9.686, 7.945, 9.474], [-1.937, 7.945, 9.474], [-5.812, 7.945, 9.474], [1.937, 3.73, 9.474], [-1.937, 3.73, 9.474], [-7.749, 10.036, 9.474], [-3.874, 5.821, 9.474], [-7.749, 5.821, 9.474], [0.0, 1.606, 9.474], [0.0, 5.821, 9.474], [-7.747, 8.454, 11.351], [-3.855, 4.248, 11.363], [-3.876, 8.448, 11.342], [-0.003, 0.028, 11.349], [-0.008, 4.247, 11.352], [-5.812, 10.036, 11.388], [-1.931, 5.82, 11.395], [-5.798, 5.828, 11.384], [-9.687, 10.025, 11.376], [-1.945, 1.628, 11.398], [-5.805, 10.394, 13.368], [-1.92, 6.224, 13.396], [-5.824, 6.168, 13.356], [-9.69, 10.414, 13.348], [-1.938, 1.934, 13.388], [-9.649, 7.953, 13.345], [-1.889, 7.988, 13.298], [-5.85, 7.954, 13.388], [1.902, 3.764, 13.332], [-1.938, 3.719, 13.444], [-7.74, 10.068, 13.32], [-3.852, 5.867, 13.356], [-7.757, 5.802, 13.298], [-0.012, 1.604, 13.315], [0.004, 5.81, 13.33], [-7.771, 8.524, 15.157], [-3.895, 4.343, 15.206], [-3.892, 8.482, 15.169], [0.046, 0.068, 15.196], [-0.002, 4.244, 15.139], [-5.784, 10.047, 15.29], [-1.86, 5.981, 15.305], [-5.849, 5.704, 15.206], [-9.703, 10.022, 15.186], [-1.937, 1.472, 15.302], [-8.087, 9.21, 17.782], [-8.931, 11.487, 17.677], [-3.936, 5.656, 17.766], [-4.77, 7.914, 17.738], [-5.713, 10.188, 17.365], [-10.438, 8.245, 17.752], [0.354, 2.094, 17.696], [-0.608, 4.308, 17.761], [-1.616, 6.501, 17.329], [-6.252, 4.678, 17.676], [-7.143, 6.961, 17.675], [1.841, 5.424, 17.421], [-3.026, 3.415, 17.709], [-8.811, 7.553, 19.423], [-9.699, 9.876, 19.469], [-4.662, 3.987, 19.419], [-5.546, 6.297, 19.461], [-6.399, 8.592, 19.421], [-7.284, 10.837, 19.425], [-0.486, 0.473, 19.409], [-1.374, 2.706, 19.421], [-2.235, 5.017, 19.432], [-3.097, 7.275, 19.413], [-4.054, 9.548, 19.398], [1.07, 3.744, 19.41], [0.13, 5.977, 19.363], [-8.057, 9.216, 21.225], [-8.951, 11.485, 21.225], [-3.885, 5.649, 21.225], [-4.779, 7.919, 21.225], [-5.673, 10.188, 21.225], [-10.441, 8.243, 21.225], [0.288, 2.083, 21.225], [-0.606, 4.352, 21.225], [-1.501, 6.622, 21.225], [-6.269, 4.677, 21.225], [-7.163, 6.946, 21.225], [1.778, 5.325, 21.225], [-2.991, 3.38, 21.225], [-8.802, 7.595, 23.005], [-9.696, 9.864, 23.005], [-4.63, 4.028, 23.005], [-5.524, 6.298, 23.005], [-6.418, 8.567, 23.005], [-7.312, 10.837, 23.005], [-0.458, 0.462, 23.005], [-1.352, 2.731, 23.005], [-2.246, 5.001, 23.005], [-3.14, 7.27, 23.005], [-4.034, 9.54, 23.005], [1.033, 3.704, 23.005], [0.138, 5.974, 23.005]]}, "run_times": ["search of a film's placings with PET-MAD (127 atoms): 133 s on 16 vCPUs (AMD EPYC).", "r²SCAN+rVV10 relaxation of a slab, 5 runs (52 to 127 atoms): 62 to 1,126 s each on 16 vCPUs (AMD EPYC, Intel Xeon).", "r²SCAN+rVV10 levels of a slab (127 atoms): 204 s on 16 vCPUs (AMD EPYC)."]}